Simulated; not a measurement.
{"formula": "Ti3In", "space_group": "Pm-3m", "property": "plasma frequency and Fermi velocity", "method": {"name": "r²SCAN", "program": "The DFT code and BoltzTraP2 26.3.1", "known_error": "In our tests on 28 metals, its plasma frequencies missed the measured ones by 13% in the median and were mostly too high, most of all in the magnets Fe and FeSn, at 1.7 and 2.6 times the measured."}, "notes": ["BoltzTraP2 interpolated the bands from 280 irreducible k-points. The sums over the Fermi surface are at 300 K, without spin–orbit coupling. The plasma frequency is Drude's, unscreened. All electrons are taken to have one mean free path λ, which isn't calculated. Correlations that make electrons heavier are left out.", "These are the figures of the magnetic order that is given, and can change much with that order.", "The remaining notes are on the crystal's structure and ground state.", "r²SCAN can give a metal moments that are too large, or that the real one lacks, and can choose the wrong order."], "values": {"plasma_frequency_eV": 3.03, "rms_fermi_velocity_1e5_m_per_s": 3.35, "resistivity_times_mean_free_path_1e-16_ohm_m2": 19.0, "spin_polarisation_of_current_percent": 22}, "structure": {"cell": {"a": 4.213}, "sites": [["Ti", "3c", 0, 0.5, 0.5], ["In", "1a", 0, 0, 0]], "relaxed_in": "r²SCAN", "starting_structure": "a calculated one from the Open Quantum Materials Database"}, "ground_state": {"method": "r²SCAN", "program": "dft", "energy_above_hull_meV_per_atom": 0, "magnetic_order": "ferromagnetic"}, "notes_on_the_results": {"notes": ["The mean plasma frequency is 2.37 eV for the majority spin and 1.88 eV for the minority spin, which add in squares. In these sums the two spins have 0.38 and 0.21 states per eV and atom, with root-mean-square velocities of 3.26 and 3.49 × 10⁵ m/s. With one relaxation time, the current's spin polarisation is 22%, in favour of the majority spin."]}, "run_times": {"this_property": ["r²SCAN single point with band energies, 2 runs (4 atoms, 3,456 k-points, spin-polarised): 14 s (bands at 110 k-points) and 16 s (bands at 56 k-points) on 4 vCPUs (AMD EPYC).", "r²SCAN single point with band energies, 3 runs (4 atoms, 3,456 k-points, spin-polarised): from 9 s to 13 s (both of those: bands at 320 k-points) on 16 vCPUs (AMD EPYC), summing to 32 s.", "BoltzTraP2, band interpolation and Boltzmann transport, 3 runs (4 atoms): from 6 s (7 bands, 56 irreducible k-points) to 7 s (8 bands, 280 irreducible k-points) on 4 vCPUs (AMD EPYC), summing to 19 s.", "Together these used 12 vCPU-minutes."]}}